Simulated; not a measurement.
{"material": "Pb(001) on NiSi(011) (MnP structure)", "family": "metal films on silicides and a germanide", "design": {"metal": "Pb(001)", "substrate": "NiSi(011)"}, "interface": "Pb(001) on NiSi(011) (MnP structure)", "metal_structure": "fcc", "model": "A clean film on a clean face, at 0 K. It is strained to a common cell with at least six of its atoms to a layer, and never to a smaller one or a multiple of that, even where the two lattices match, so it usually meets the face at many different sites. The work of adhesion is the work to part them, or twice the metal's surface energy if that is less. The contact angle follows from it by the Young–Dupré equation.", "method": "r²SCAN+rVV10 with PAW at 450 eV, in the DFT code. The learned potential PET-MAD searched for the face's reconstruction and the film's placing, and DFT relaxed the lowest that it found, with the ceramic's lower half held and the film's outer layers rigid. There is no dipole correction. Each material's crystal and surface energy, and an insulator's band edges, were calculated once beforehand, and aren't among this design's timed runs.", "check_against_measurements": {"summary": "No measurement of wetting was found for these crystals, so the values are unchecked. On insulating oxides and halides, the same method's changes were 0.73 J/m² off, against 0.84 for predicting none.", "properties": {}}, "work_of_adhesion_J_per_m2": 0.93, "work_to_part_J_per_m2": 1.45, "work_to_part_before_sides_relax_J_per_m2": 1.91, "work_to_part_by_PET_MAD_J_per_m2": 1.12, "contact_angle_degrees": 0, "metal_surface_energy_J_per_m2": 0.47, "ceramic_surface_energy_mean_of_both_faces_J_per_m2": 1.97, "first_layer_above_highest_ceramic_atom_angstrom": 2.05, "first_layer_to_nearest_ceramic_atom": {"Pb–Si": {"least_angstrom": 2.73, "mean_angstrom": 2.86}, "Pb–Ni": {"least_angstrom": 2.73, "mean_angstrom": 3.24}}, "in_the_top_angstrom_of_a_cell_of_the_bare_face": "2 Si and 4 Ni", "area_angstrom2": 99.2, "film_principal_strains": [0.0308, -0.0197], "angle_as_laid_between_film_shortest_in_plane_bond_and_face_shortest_repeat_degrees": 43.6, "k_mesh": [5, 2, 1], "crystals": ["NiSi is indexed in Pnma, with a = 5.106 Å, b = 3.337 Å, c = 5.549 Å, as DFT relaxed it. It started from the Crystallography Open Database's entry 2300558, which PET-MAD relaxed first."], "structure_relaxed_by_PET_MAD": {"cell_angstrom": [[5.106, 0.0, 0.0], [0.0, 19.424, 0.0], [0.0, 0.0, 28.259]], "elements": ["Si", "Si", "Si", "Si", "Si", "Si", "Ni", "Ni", "Ni", "Ni", "Ni", "Ni", "Ni", "Ni", "Ni", "Ni", "Ni", "Ni", "Si", "Si", "Si", "Si", "Si", "Si", "Si", "Si", "Si", "Si", "Si", "Si", "Ni", "Ni", "Ni", "Ni", "Ni", "Ni", "Ni", "Ni", "Ni", "Ni", "Ni", "Ni", "Si", "Si", "Si", "Si", "Si", "Si", "Si", "Si", "Si", "Si", "Si", "Si", "Ni", "Ni", "Ni", "Ni", "Ni", "Ni", "Ni", "Ni", "Ni", "Ni", "Ni", "Ni", "Si", "Si", "Si", "Si", "Si", "Si", "Pb", "Pb", "Pb", "Pb", "Pb", "Pb", "Pb", "Pb", "Pb", "Pb", "Pb", "Pb", "Pb", "Pb", "Pb", "Pb", "Pb", "Pb", "Pb", "Pb", "Pb", "Pb", "Pb", "Pb", "Pb", "Pb", "Pb", "Pb", "Pb", "Pb", "Pb", "Pb"], "positions_angstrom": [[3.425, 2.811, 5.5], [3.425, 9.286, 5.5], [3.425, 15.76, 5.5], [4.239, 6.049, 5.501], [4.239, 12.524, 5.501], [4.239, 18.999, 5.501], [0.003, 1.52, 6.281], [0.003, 7.994, 6.281], [0.003, 14.469, 6.281], [2.553, 4.756, 6.278], [2.553, 11.231, 6.278], [2.553, 17.706, 6.278], [5.042, 4.122, 6.485], [5.042, 10.596, 6.485], [5.042, 17.071, 6.485], [2.62, 0.884, 6.486], [2.62, 7.359, 6.486], [2.62, 13.834, 6.486], [0.93, 6.051, 7.211], [0.93, 12.526, 7.211], [0.93, 19.001, 7.211], [1.627, 2.815, 7.211], [1.627, 9.289, 7.211], [1.627, 15.764, 7.211], [3.5, 4.282, 8.248], [3.5, 10.757, 8.248], [3.5, 17.232, 8.248], [4.16, 1.044, 8.248], [4.16, 7.519, 8.248], [4.16, 13.994, 8.248], [0.041, 2.973, 8.989], [0.041, 9.448, 8.989], [0.041, 15.923, 8.989], [2.513, 6.211, 8.989], [2.513, 12.686, 8.989], [2.513, 19.161, 8.989], [5.072, 5.654, 9.327], [5.072, 12.127, 9.335], [5.065, 18.605, 9.337], [2.588, 2.415, 9.332], [2.595, 8.892, 9.333], [2.588, 15.366, 9.325], [0.946, 1.096, 10.096], [0.953, 7.57, 10.1], [0.944, 14.044, 10.103], [1.608, 4.332, 10.102], [1.606, 10.806, 10.097], [1.599, 17.282, 10.098], [4.177, 2.632, 11.093], [4.201, 9.095, 11.119], [4.181, 15.564, 11.112], [3.476, 5.855, 11.111], [3.479, 12.344, 11.094], [3.456, 18.806, 11.119], [0.063, 4.564, 11.837], [0.06, 11.034, 11.884], [0.034, 17.509, 11.874], [2.491, 1.322, 11.882], [2.517, 7.799, 11.877], [2.486, 14.276, 11.842], [2.568, 3.919, 12.105], [2.592, 10.403, 12.077], [2.566, 16.886, 12.102], [5.066, 0.689, 12.079], [5.091, 7.176, 12.106], [5.088, 13.63, 12.111], [0.854, 2.641, 12.88], [0.913, 9.122, 12.915], [0.883, 15.618, 12.892], [1.664, 5.902, 12.89], [1.693, 12.356, 12.884], [1.64, 18.832, 12.914], [3.779, 16.672, 14.571], [6.319, 14.034, 15.25], [3.638, 21.196, 14.441], [6.226, 18.929, 15.631], [3.859, 26.38, 14.567], [6.34, 23.735, 15.238], [4.006, 30.93, 14.432], [6.433, 28.632, 15.642], [6.308, 16.436, 17.723], [3.782, 14.087, 17.521], [6.259, 21.402, 17.738], [3.678, 18.92, 17.707], [6.274, 26.134, 17.722], [3.737, 23.788, 17.505], [6.317, 31.112, 17.737], [3.846, 28.621, 17.698], [3.723, 16.5, 20.282], [6.276, 14.072, 20.282], [3.723, 21.356, 20.282], [6.276, 18.928, 20.282], [3.723, 26.213, 20.282], [6.276, 23.785, 20.282], [3.723, 31.069, 20.282], [6.276, 28.641, 20.282], [6.276, 16.5, 22.759], [3.723, 14.072, 22.759], [6.276, 21.356, 22.759], [3.723, 18.928, 22.759], [6.276, 26.213, 22.759], [3.723, 23.785, 22.759], [6.276, 31.069, 22.759], [3.723, 28.641, 22.759]]}, "structure_relaxed_by_DFT": {"cell_angstrom": [[5.106, 0.0, 0.0], [0.0, 19.424, 0.0], [0.0, 0.0, 28.259]], "elements": ["Si", "Si", "Si", "Si", "Si", "Si", "Ni", "Ni", "Ni", "Ni", "Ni", "Ni", "Ni", "Ni", "Ni", "Ni", "Ni", "Ni", "Si", "Si", "Si", "Si", "Si", "Si", "Si", "Si", "Si", "Si", "Si", "Si", "Ni", "Ni", "Ni", "Ni", "Ni", "Ni", "Ni", "Ni", "Ni", "Ni", "Ni", "Ni", "Si", "Si", "Si", "Si", "Si", "Si", "Si", "Si", "Si", "Si", "Si", "Si", "Ni", "Ni", "Ni", "Ni", "Ni", "Ni", "Ni", "Ni", "Ni", "Ni", "Ni", "Ni", "Si", "Si", "Si", "Si", "Si", "Si", "Pb", "Pb", "Pb", "Pb", "Pb", "Pb", "Pb", "Pb", "Pb", "Pb", "Pb", "Pb", "Pb", "Pb", "Pb", "Pb", "Pb", "Pb", "Pb", "Pb", "Pb", "Pb", "Pb", "Pb", "Pb", "Pb", "Pb", "Pb", "Pb", "Pb", "Pb", "Pb"], "positions_angstrom": [[3.425, 2.811, 5.5], [3.425, 9.286, 5.5], [3.425, 15.76, 5.5], [4.239, 6.049, 5.501], [4.239, 12.524, 5.501], [4.239, 18.999, 5.501], [0.003, 1.52, 6.281], [0.003, 7.994, 6.281], [0.003, 14.469, 6.281], [2.553, 4.756, 6.278], [2.553, 11.231, 6.278], [2.553, 17.706, 6.278], [5.042, 4.122, 6.485], [5.042, 10.596, 6.485], [5.042, 17.071, 6.485], [2.62, 0.884, 6.486], [2.62, 7.359, 6.486], [2.62, 13.834, 6.486], [0.93, 6.051, 7.211], [0.93, 12.526, 7.211], [0.93, 19.001, 7.211], [1.627, 2.815, 7.211], [1.627, 9.289, 7.211], [1.627, 15.764, 7.211], [3.5, 4.282, 8.248], [3.5, 10.757, 8.248], [3.5, 17.232, 8.248], [4.16, 1.044, 8.248], [4.16, 7.519, 8.248], [4.16, 13.994, 8.248], [0.041, 2.973, 8.989], [0.041, 9.448, 8.989], [0.041, 15.923, 8.989], [2.513, 6.211, 8.989], [2.513, 12.686, 8.989], [2.513, 19.161, 8.989], [5.066, 5.641, 9.309], [5.066, 12.111, 9.316], [5.062, 18.598, 9.33], [2.59, 2.399, 9.316], [2.596, 8.876, 9.317], [2.59, 15.354, 9.31], [0.95, 1.092, 10.093], [0.949, 7.56, 10.08], [0.949, 14.032, 10.084], [1.605, 4.324, 10.083], [1.607, 10.8, 10.086], [1.604, 17.276, 10.081], [4.179, 2.61, 11.096], [4.194, 9.082, 11.122], [4.178, 15.544, 11.109], [3.471, 5.84, 11.106], [3.469, 12.323, 11.093], [3.449, 18.788, 11.133], [0.062, 4.542, 11.82], [0.057, 11.018, 11.873], [0.035, 17.479, 11.85], [2.486, 1.303, 11.881], [2.506, 7.772, 11.852], [2.48, 14.252, 11.827], [2.563, 3.91, 12.068], [2.583, 10.398, 12.063], [2.553, 16.868, 12.084], [5.064, 0.685, 12.055], [5.094, 7.159, 12.078], [5.085, 13.62, 12.067], [0.864, 2.639, 12.889], [0.914, 9.102, 12.891], [0.889, 15.582, 12.897], [1.648, 5.87, 12.898], [1.674, 12.352, 12.894], [1.615, 18.81, 12.899], [3.75, 16.57, 14.521], [6.337, 14.004, 15.266], [3.656, 21.208, 14.427], [6.218, 18.91, 15.576], [3.884, 26.288, 14.512], [6.332, 23.719, 15.265], [3.984, 30.92, 14.42], [6.446, 28.625, 15.583], [6.325, 16.45, 17.667], [3.836, 14.087, 17.545], [6.237, 21.371, 17.68], [3.65, 18.915, 17.644], [6.309, 26.155, 17.663], [3.717, 23.791, 17.549], [6.39, 31.084, 17.691], [3.899, 28.626, 17.636], [3.747, 16.492, 20.181], [6.301, 14.064, 20.181], [3.747, 21.348, 20.181], [6.301, 18.92, 20.181], [3.747, 26.205, 20.181], [6.301, 23.777, 20.181], [3.747, 31.061, 20.181], [6.301, 28.633, 20.181], [6.301, 16.492, 22.658], [3.747, 14.064, 22.658], [6.301, 21.348, 22.658], [3.747, 18.92, 22.658], [6.301, 26.205, 22.658], [3.747, 23.777, 22.658], [6.301, 31.061, 22.658], [3.747, 28.633, 22.658]]}, "work_of_adhesion_is_capped": "The calculated work to part is larger than the metal's own work of cohesion, so the work of adhesion is the latter. The work to part is the interface's, and a margin of under about 0.1 J/m² doesn't settle which would break first.", "run_times": ["search of a film's placings with PET-MAD (104 atoms): 73 s on 16 vCPUs (AMD EPYC).", "r²SCAN+rVV10 relaxation of a slab, 5 runs (32 to 104 atoms): 30 to 447 s each on 16 vCPUs (AMD EPYC, Intel Xeon)."]}